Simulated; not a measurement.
{"formula": "YSc2Pd4Ga", "space_group": "R-3m", "property": "plasma frequency and Fermi velocity", "method": {"name": "r²SCAN", "program": "The DFT code and BoltzTraP2 26.3.1", "known_error": "In our tests on 28 metals, its plasma frequencies missed the measured ones by 13% in the median and were mostly too high, most of all in the magnets Fe and FeSn, at 1.7 and 2.6 times the measured."}, "notes": ["BoltzTraP2 interpolated the bands from 1030 irreducible k-points. The sums over the Fermi surface are at 300 K, without spin–orbit coupling. The plasma frequency is Drude's, unscreened. All electrons are taken to have one mean free path λ, which isn't calculated. Correlations that make electrons heavier are left out."], "values": {"plasma_frequency_eV": 3.49, "rms_fermi_velocity_1e5_m_per_s": 3.81, "resistivity_times_mean_free_path_1e-16_ohm_m2": 16.9, "lowest_plasma_frequency_eV": 3.46, "highest_plasma_frequency_eV": 3.54, "resistivity_times_mean_free_path_along_best_axis_1e-16_ohm_m2": 16.8, "resistivity_times_mean_free_path_along_worst_axis_1e-16_ohm_m2": 16.9}, "structure": {"cell": {"a": 4.595, "c": 23.765}, "sites": [["Y", "3a", 0, 0, 0], ["Sc", "6c", 0, 0, 0.2409], ["Pd", "6c", 0, 0, 0.1271], ["Pd", "6c", 0, 0, 0.393], ["Ga", "3b", 0, 0, 0.5]], "relaxed_in": "r²SCAN", "starting_structure": "a calculated one from the Alexandria database"}, "ground_state": {"method": "r²SCAN", "program": "dft", "energy_above_hull_meV_per_atom": 78, "magnetic_order": "none"}, "notes_on_the_results": {"notes": ["The plasma frequency is 3.46 eV in the ab plane and 3.54 along c, with a root mean square of 3.49. On their own k-mesh, these sums have 0.58 states per eV and atom at the Fermi level.", "The resistivity times λ is 16.8 × 10⁻¹⁶ Ω m² in the ab plane and 16.9 along c, with a harmonic mean of 16.9."]}, "run_times": {"this_property": ["r²SCAN single point with band energies, 2 runs (8 atoms, 392 k-points): 11 s (bands at 58 k-points) and 24 s (bands at 144 k-points) on 4 vCPUs (AMD EPYC).", "r²SCAN single point with band energies, 5 runs (8 atoms, 392 k-points): from 10 s (bands at 396 k-points) to 19 s (bands at 1,030 k-points) on 16 vCPUs (AMD EPYC), summing to 74 s.", "BoltzTraP2, band interpolation and Boltzmann transport, 4 runs (8 atoms, 5 bands): from 6 s (144 irreducible k-points) to 9 s (1,030 irreducible k-points) on 4 vCPUs (Intel Xeon), summing to 31 s.", "Together these used 24 vCPU-minutes."]}}